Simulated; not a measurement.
{"material": "NiGe on InGaAs₂(110)", "family": "semiconductors under one contact", "design": {"semiconductor": "InGaAs2", "face": "(110)", "contact": "NiGe"}, "name": "NiGe on InGaAs₂(110)", "semiconductor": "InGaAs2", "semiconductor_face": "(110)", "contact": "NiGe", "contact_structure": "MnP type", "contact_space_group": "Pnma", "spin": "none, so any magnetic order is left out", "terminating_element": null, "segregated_element": null, "method": "Periodic cells of alternating semiconductor and contact, each with two interfaces and its own orientation of the contact, which takes the strain. The learned potential PET-MAD chose each cell's endings and arrangement. Our DFT code then relaxed all but the semiconductor's middle in r²SCAN (PAW, 480 eV). A barrier joins r²SCAN's Fermi level to the bulk's HSE06 band edges through the electrostatic potential in that middle, with spin–orbit coupling in the valence edge. It and the interface energy are means of the cell's two interfaces. The interface energy is against the bulk semiconductor and the strained contact, whose strain energy is the learned potential's, at the chemical potentials given, which are in the middle of any range that is left free, and against the pure element for any added atoms. That with no reservoir has each cell at the potentials that favour it least, of those that the two crystals allow with the difference between the two mixed elements held as given. A relaxation has settled once its forces are under 0.12 eV/Å and the next step promises under 0.03 eV, or once they are under 0.35 eV/Å and two steps have gained under 0.03 eV.", "check_against_measurements": {"summary": "The calculated electron barriers were compared with 84 published values, for cleanly laid metals and a few silicides on 16 semiconductors, and their difference between two semiconductors under one contact was 0.42 eV off (root mean square), or 0.38 eV without two partly finished cases. Diamond, SiC, GaN and ZnO were then set aside, as their barriers had been 0.6 to 1.2 eV off in separate checks of changing the contact, and on the other eleven it was 0.30 eV off, against 0.58 eV for predicting none, with barriers that were 0.16 eV too low on average, and nearly 0.4 eV on ZnS, ZnTe and CdTe. The difference between two contacts on one III–V crystal was worse than predicting none, and so was that between two nitrides or other such compounds on Si or Ge. On Ge, counting a later comparison, six of the seven contacts that were calculated under 0.35 eV measure 0.49 to 0.60. The ordered alloys, InAs, GaSb, AlSb, AlP, BP, BAs, BeTe, CdSe, the polar faces of CdS, compound contacts on any of these but Si and Ge, hole barriers, interface energies and the effect of changing the face are unchecked.", "properties": {"electron barrier": {"bar": "missed, with an error in a change of 0.42 eV, against a bar of 0.40 and 1.50 for predicting no change, once two partly finished cases are counted", "least_change_taken_as_resolved": "0.45 eV"}}, "failed": {"a barrier's change between two contacts on one III–V crystal": "an error in a change of 0.22 eV, against a bar of 0.40 and 0.17 for predicting no change", "a barrier's change between two nitrides or other such compounds on Si or Ge": "an error in a change of 0.36 eV, against a bar of 0.40 and 0.26 for predicting no change"}}, "notes": ["arsenic's chemical potential is against its layers as r²SCAN relaxed them, which lie much further apart than in grey arsenic", "every interface is clean and at 0 K; the search lets the outer 3 to 4 Å of each crystal mix, which for a reactive metal can take up most or all of the contact, as that may be only 11 Å thick", "the search is short and can miss the lowest arrangement, and the barriers have no image lowering or band bending", "the k-mesh is shifted to leave out the zone's centre, so states at a band's very edge aren't sampled; a negative barrier means that the Fermi level lies in the band, and its size is rough", "VASP supplied the band edges' small steps from the k-mesh to the true extrema, and the spin–orbit shift", "the two mixed elements' chemical potentials differ as the energies of formation of InAs and GaAs do, or as nearly as the contact allows", "InGaAs₂ is an ordered crystal, which stands for the alloy with equal parts"], "caution": "Some of these results are doubtful; see the notes after them.", "electron_barrier_eV": -0.07, "hole_barrier_eV": 0.59, "hse06_band_gap_eV": 0.52, "interface_energy_J_per_m2": 0.99, "interface_energy_with_no_reservoir_J_per_m2": 1.22, "values_are": "means over the cells", "cells_without_a_result": 0, "barrier_standard_error_eV": 0.07, "barrier_standard_error_is": "from the 0.14 eV by which such a contact's cells usually scatter", "chemical_potentials_against_the_elements_eV": {"In": -0.36, "Ga": -0.49, "As": -0.36, "Ni": -0.26, "Ge": -0.26}, "cells": [{"contact_face": "(100)", "contact_strains_percent": [2.0, -3.7], "area_angstrom2": 98.4, "formula": "As54Ga24Ge60In28Ni70", "electron_barrier_eV": -0.17, "hole_barrier_eV": 0.69, "interface_energy_J_per_m2": 0.88, "k_mesh": [4, 2, 1], "largest_force_eV_per_angstrom": 0.062, "relaxation_settled": true, "thickest_mixed_layer_angstrom": 0.0, "contact_atoms": 130, "contact_atoms_over_3.6_angstrom_from_the_semiconductors": 94, "structure_from_the_learned_potential": {"lattice_angstrom": [[0.0, 5.92, 0.0], [-16.617, 0.0, 0.0], [0.011, 0.717, 44.483]], "species": ["Ni", "Ni", "Ni", "Ni", "Ni", "Ni", "Ni", "Ni", "Ni", "Ni", "Ge", "Ge", "Ge", "Ge", "Ge", "Ge", "Ge", "Ge", "Ge", "Ge", "Ni", "Ni", "Ni", "Ni", "Ni", "Ni", "Ni", "Ni", "Ni", "Ni", "In", "In", "In", "In", "As", "As", "As", "As", "Ga", "As", "As", "Ga", "Ga", "Ga", "As", "As", "As", "As", "As", "In", "In", "As", "In", "In", "Ga", "Ga", "Ga", "Ga", "As", "As", "As", "As", "As", "In", "As", "In", "As", "In", "As", "In", "Ga", "As", "Ga", "As", "Ga", "As", "Ga", "As", "As", "In", "As", "In", "As", "In", "As", "In", "Ga", "As", "Ga", "As", "Ga", "As", "Ga", "As", "As", "In", "As", "In", "As", "In", "As", "In", "Ga", "As", "Ga", "As", "Ga", "As", "Ga", "As", "As", "As", "As", "As", "In", "In", "In", "In", "Ga", "Ga", "Ga", "As", "As", "As", "As", "Ga", "As", "As", "As", "As", "As", "In", "In", "In", "In", "As", "Ni", "Ni", "Ni", "Ni", "Ni", "Ni", "Ni", "Ni", "Ni", "Ni", "Ge", "Ge", "Ge", "Ge", "Ge", "Ge", "Ge", "Ge", "Ge", "Ge", "Ni", "Ni", "Ni", "Ni", "Ni", "Ni", "Ni", "Ni", "Ni", "Ni", "Ge", "Ge", "Ge", "Ge", "Ge", "Ge", "Ge", "Ge", "Ge", "Ge", "Ni", "Ni", "Ni", "Ni", "Ni", "Ni", "Ni", "Ni", "Ni", "Ni", "Ge", "Ge", "Ge", "Ge", "Ge", "Ge", "Ge", "Ge", "Ge", "Ge", "Ni", "Ni", "Ni", "Ni", "Ni", "Ni", "Ni", "Ni", "Ni", "Ni", "Ge", "Ge", "Ge", "Ge", "Ge", "Ge", "Ge", "Ge", "Ge", "Ge", "Ni", "Ni", "Ni", "Ni", "Ni", "Ni", "Ni", "Ni", "Ni", "Ni", "Ge", "Ge", "Ge", "Ge", "Ge", "Ge", "Ge", "Ge", "Ge", "Ge"], "cartesian_positions_angstrom": [[-14.962, 2.818, -18.005], [-1.638, 2.817, -18.004], [-4.919, 2.828, -17.836], [-11.682, 2.828, -17.836], [-16.607, 0.574, -17.965], [-8.3, 2.806, -17.748], [-13.349, 0.554, -17.85], [-3.249, 0.554, -17.85], [-6.616, 0.511, -17.686], [-9.98, 0.51, -17.686], [-16.608, 4.239, -17.128], [-13.405, 4.195, -16.912], [-3.195, 4.193, -16.91], [-6.572, 4.121, -16.732], [-10.028, 4.12, -16.732], [-4.848, 1.228, -16.109], [-11.753, 1.228, -16.109], [-15.061, 1.329, -16.188], [-1.536, 1.326, -16.187], [-8.3, 1.173, -16.005], [-1.432, 3.623, -15.391], [-15.162, 3.625, -15.392], [-16.604, 5.733, -15.399], [-3.12, 5.784, -15.264], [-13.48, 5.784, -15.262], [-4.714, 3.499, -15.223], [-11.888, 3.498, -15.225], [-8.299, 3.468, -15.167], [-6.497, 5.738, -15.049], [-10.108, 5.737, -15.049], [-2.87, 2.252, -13.82], [-13.732, 2.252, -13.818], [-10.127, 2.276, -13.785], [-6.473, 2.277, -13.782], [-8.301, 5.159, -13.656], [-4.636, 5.143, -13.663], [-11.965, 5.138, -13.662], [-16.605, 4.223, -13.672], [-16.612, 5.804, -11.648], [-2.127, 1.272, -11.517], [-14.474, 1.27, -11.517], [-4.248, 5.917, -11.293], [-12.353, 5.919, -11.291], [-8.299, 5.976, -11.271], [-6.263, 1.443, -11.316], [-10.335, 1.443, -11.318], [-16.611, 4.565, -9.454], [-4.127, 4.515, -9.305], [-12.479, 4.515, -9.304], [-2.035, 2.927, -9.441], [-14.572, 2.926, -9.442], [-8.304, 4.586, -9.267], [-6.239, 3.021, -9.25], [-10.369, 3.02, -9.251], [-16.615, 5.898, -7.3], [-4.114, 5.928, -7.251], [-12.498, 5.929, -7.25], [-8.305, 5.956, -7.214], [-2.052, 1.379, -7.31], [-14.56, 1.378, -7.311], [-10.399, 1.351, -7.254], [-6.211, 1.351, -7.254], [-12.462, 4.557, -5.193], [-14.54, 2.96, -5.193], [-8.308, 4.557, -5.193], [-10.385, 2.96, -5.193], [-4.154, 4.557, -5.193], [-6.231, 2.96, -5.193], [-16.617, 4.557, -5.193], [-2.077, 2.96, -5.193], [-12.462, 0.0, -3.116], [-14.54, 1.363, -3.116], [-8.308, 0.0, -3.116], [-10.385, 1.363, -3.116], [-4.154, 0.0, -3.116], [-6.231, 1.363, -3.116], [-16.617, 0.0, -3.116], [-2.077, 1.363, -3.116], [-12.462, 4.557, -1.038], [-14.54, 2.96, -1.038], [-8.308, 4.557, -1.038], [-10.385, 2.96, -1.038], [-4.154, 4.557, -1.038], [-6.231, 2.96, -1.038], [-16.617, 4.557, -1.038], [-2.077, 2.96, -1.038], [-12.462, 0.0, 1.038], [-14.54, 1.363, 1.038], [-8.308, 0.0, 1.038], [-10.385, 1.363, 1.038], [-4.154, 0.0, 1.038], [-6.231, 1.363, 1.038], [-16.617, 0.0, 1.038], [-2.077, 1.363, 1.038], [-12.462, 4.557, 3.116], [-14.54, 2.96, 3.116], [-8.308, 4.557, 3.116], [-10.385, 2.96, 3.116], [-4.154, 4.557, 3.116], [-6.231, 2.96, 3.116], [-16.617, 4.557, 3.116], [-2.077, 2.96, 3.116], [-12.462, 0.0, 5.193], [-14.54, 1.363, 5.193], [-8.308, 0.0, 5.193], [-10.385, 1.363, 5.193], [-4.154, 0.0, 5.193], [-6.231, 1.363, 5.193], [-16.617, 0.0, 5.193], [-2.077, 1.363, 5.193], [-16.618, 4.518, 7.209], [-12.476, 4.515, 7.225], [-4.142, 4.515, 7.226], [-8.308, 4.61, 7.389], [-14.549, 2.97, 7.224], [-2.071, 2.969, 7.226], [-10.368, 2.98, 7.288], [-6.249, 2.976, 7.295], [-4.048, 5.882, 9.233], [-16.614, 5.872, 9.213], [-12.57, 5.881, 9.232], [-14.607, 1.358, 9.282], [-2.006, 1.356, 9.283], [-10.54, 1.378, 9.379], [-6.085, 1.372, 9.386], [-8.322, 5.99, 9.54], [-16.608, 4.865, 11.555], [-13.036, 4.85, 11.577], [-3.562, 4.848, 11.58], [-6.825, 4.892, 11.651], [-9.734, 4.884, 11.656], [-5.15, 2.009, 11.78], [-11.436, 2.007, 11.784], [-1.736, 1.96, 11.8], [-14.857, 1.96, 11.801], [-8.292, 1.91, 12.231], [-14.853, 4.306, 13.007], [-1.742, 4.304, 13.01], [-11.435, 4.262, 13.185], [-5.155, 4.259, 13.2], [-16.606, 0.584, 13.178], [-13.123, 0.573, 13.21], [-3.469, 0.572, 13.214], [-8.274, 4.162, 13.323], [-9.847, 0.537, 13.353], [-6.732, 0.538, 13.358], [-16.603, 2.898, 14.058], [-13.224, 2.862, 14.122], [-3.361, 2.859, 14.13], [-9.928, 2.788, 14.301], [-6.645, 2.779, 14.312], [-14.907, 5.876, 14.748], [-1.681, 5.874, 14.751], [-11.583, 5.829, 14.902], [-4.998, 5.828, 14.912], [-8.291, 5.773, 15.021], [-14.933, 3.582, 15.722], [-1.651, 3.581, 15.726], [-11.64, 3.555, 15.839], [-4.938, 3.554, 15.849], [-16.601, 1.287, 15.785], [-8.292, 3.525, 15.928], [-13.27, 1.277, 15.849], [-3.31, 1.276, 15.857], [-9.95, 1.22, 15.993], [-6.633, 1.216, 16.002], [-6.604, 4.856, 16.977], [-9.978, 4.859, 16.973], [-13.304, 4.905, 16.874], [-16.599, 4.915, 16.817], [-3.275, 4.905, 16.882], [-4.937, 1.942, 17.543], [-8.294, 1.922, 17.601], [-11.646, 1.944, 17.536], [-14.954, 1.971, 17.445], [-1.627, 1.971, 17.45], [-4.932, 4.21, 18.552], [-8.291, 4.197, 18.574], [-11.648, 4.211, 18.548], [-14.955, 4.228, 18.498], [-1.62, 4.228, 18.501], [-6.607, 0.592, 18.614], [-9.979, 0.592, 18.611], [-13.311, 0.597, 18.553], [-16.596, 0.599, 18.517], [-3.268, 0.598, 18.559], [-6.618, 2.866, 19.613], [-9.965, 2.866, 19.612], [-13.295, 2.868, 19.579], [-16.595, 2.871, 19.562], [-3.283, 2.869, 19.582], [-4.963, 5.83, 20.219], [-8.292, 5.82, 20.23], [-11.619, 5.829, 20.218], [-14.94, 5.84, 20.188], [-1.636, 5.841, 20.189], [-4.987, 3.552, 21.233], [-8.291, 3.538, 21.256], [-11.593, 3.552, 21.232], [-14.924, 3.568, 21.197], [-1.651, 3.569, 21.197], [-6.645, 1.248, 21.288], [-9.936, 1.249, 21.288], [-13.255, 1.259, 21.256], [-16.595, 1.264, 21.237], [-3.322, 1.258, 21.257], [-6.652, 4.899, 22.318], [-9.928, 4.9, 22.318], [-13.236, 4.898, 22.267], [-16.596, 4.895, 22.24], [-3.341, 4.897, 22.266], [-5.016, 1.95, 22.916], [-8.291, 1.945, 22.96], [-11.565, 1.951, 22.917], [-14.906, 1.935, 22.856], [-1.672, 1.935, 22.855], [-5.012, 4.222, 23.95], [-8.288, 4.214, 24.006], [-11.563, 4.222, 23.952], [-14.904, 4.209, 23.844], [-1.67, 4.209, 23.844], [-6.647, 0.581, 24.019], [-9.933, 0.581, 24.02], [-13.215, 0.601, 23.927], [-16.598, 0.611, 23.872], [-3.363, 0.602, 23.926], [-6.635, 2.846, 25.083], [-9.942, 2.845, 25.084], [-13.247, 2.865, 24.936], [-16.597, 2.88, 24.845], [-3.33, 2.865, 24.935], [-4.965, 5.843, 25.64], [-8.288, 5.822, 25.709], [-11.612, 5.843, 25.641], [-14.919, 5.868, 25.463], [-1.659, 5.868, 25.463]]}, "structure_relaxed_in_r2scan": {"lattice_angstrom": [[0.0, 5.92, 0.0], [-16.617, 0.0, 0.0], [0.01, 0.691, 44.515]], "species": ["Ni", "Ni", "Ni", "Ni", "Ni", "Ni", "Ni", "Ni", "Ni", "Ni", "Ge", "Ge", "Ge", "Ge", "Ge", "Ge", "Ge", "Ge", "Ge", "Ge", "Ni", "Ni", "Ni", "Ni", "Ni", "Ni", "Ni", "Ni", "Ni", "Ni", "In", "In", "In", "In", "As", "As", "As", "As", "Ga", "As", "As", "Ga", "Ga", "Ga", "As", "As", "As", "As", "As", "In", "In", "As", "In", "In", "Ga", "Ga", "Ga", "Ga", "As", "As", "As", "As", "As", "In", "As", "In", "As", "In", "As", "In", "Ga", "As", "Ga", "As", "Ga", "As", "Ga", "As", "As", "In", "As", "In", "As", "In", "As", "In", "Ga", "As", "Ga", "As", "Ga", "As", "Ga", "As", "As", "In", "As", "In", "As", "In", "As", "In", "Ga", "As", "Ga", "As", "Ga", "As", "Ga", "As", "As", "As", "As", "As", "In", "In", "In", "In", "Ga", "Ga", "Ga", "As", "As", "As", "As", "Ga", "As", "As", "As", "As", "As", "In", "In", "In", "In", "As", "Ni", "Ni", "Ni", "Ni", "Ni", "Ni", "Ni", "Ni", "Ni", "Ni", "Ge", "Ge", "Ge", "Ge", "Ge", "Ge", "Ge", "Ge", "Ge", "Ge", "Ni", "Ni", "Ni", "Ni", "Ni", "Ni", "Ni", "Ni", "Ni", "Ni", "Ge", "Ge", "Ge", "Ge", "Ge", "Ge", "Ge", "Ge", "Ge", "Ge", "Ni", "Ni", "Ni", "Ni", "Ni", "Ni", "Ni", "Ni", "Ni", "Ni", "Ge", "Ge", "Ge", "Ge", "Ge", "Ge", "Ge", "Ge", "Ge", "Ge", "Ni", "Ni", "Ni", "Ni", "Ni", "Ni", "Ni", "Ni", "Ni", "Ni", "Ge", "Ge", "Ge", "Ge", "Ge", "Ge", "Ge", "Ge", "Ge", "Ge", "Ni", "Ni", "Ni", "Ni", "Ni", "Ni", "Ni", "Ni", "Ni", "Ni", "Ge", "Ge", "Ge", "Ge", "Ge", "Ge", "Ge", "Ge", "Ge", "Ge"], "cartesian_positions_angstrom": [[-14.969, 2.831, -17.994], [-1.631, 2.832, -17.994], [-4.92, 2.828, -17.814], [-11.679, 2.828, -17.813], [-16.608, 0.601, -17.966], [-8.299, 2.805, -17.722], [-13.359, 0.586, -17.838], [-3.241, 0.586, -17.839], [-6.614, 0.533, -17.668], [-9.985, 0.532, -17.668], [-16.608, 4.258, -17.085], [-13.401, 4.224, -16.921], [-3.199, 4.224, -16.921], [-6.564, 4.147, -16.733], [-10.035, 4.146, -16.733], [-4.834, 1.226, -16.06], [-11.765, 1.226, -16.059], [-15.088, 1.359, -16.157], [-1.512, 1.359, -16.157], [-8.299, 1.184, -15.961], [-1.48, 3.65, -15.389], [-15.12, 3.651, -15.389], [-16.609, 5.744, -15.364], [-3.08, 5.808, -15.271], [-13.52, 5.807, -15.271], [-4.691, 3.502, -15.232], [-11.908, 3.502, -15.232], [-8.3, 3.476, -15.176], [-6.514, 5.748, -15.045], [-10.085, 5.748, -15.045], [-2.873, 2.229, -13.821], [-13.727, 2.229, -13.821], [-10.144, 2.291, -13.809], [-6.456, 2.291, -13.809], [-8.3, 5.119, -13.646], [-4.61, 5.152, -13.686], [-11.99, 5.152, -13.687], [-16.608, 4.188, -13.667], [-16.61, 5.798, -11.692], [-2.134, 1.259, -11.503], [-14.47, 1.258, -11.504], [-4.25, 5.901, -11.304], [-12.353, 5.901, -11.304], [-8.301, 5.966, -11.264], [-6.267, 1.431, -11.33], [-10.335, 1.431, -11.33], [-16.611, 4.574, -9.458], [-4.133, 4.509, -9.294], [-12.474, 4.508, -9.294], [-2.035, 2.924, -9.453], [-14.572, 2.923, -9.453], [-8.304, 4.573, -9.254], [-6.239, 3.002, -9.266], [-10.368, 3.002, -9.267], [-16.614, 5.894, -7.312], [-4.116, 5.925, -7.259], [-12.495, 5.925, -7.259], [-8.305, 5.952, -7.222], [-2.052, 1.379, -7.309], [-14.559, 1.379, -7.308], [-10.398, 1.348, -7.25], [-6.213, 1.348, -7.249], [-12.462, 4.557, -5.193], [-14.54, 2.96, -5.193], [-8.308, 4.557, -5.193], [-10.385, 2.96, -5.193], [-4.154, 4.557, -5.193], [-6.231, 2.96, -5.193], [-16.617, 4.557, -5.193], [-2.077, 2.96, -5.193], [-12.462, 0.0, -3.116], [-14.54, 1.363, -3.116], [-8.308, 0.0, -3.116], [-10.385, 1.363, -3.116], [-4.154, 0.0, -3.116], [-6.231, 1.363, -3.116], [-16.617, 0.0, -3.116], [-2.077, 1.363, -3.116], [-12.462, 4.557, -1.038], [-14.54, 2.96, -1.038], [-8.308, 4.557, -1.038], [-10.385, 2.96, -1.038], [-4.154, 4.557, -1.038], [-6.231, 2.96, -1.038], [-16.617, 4.557, -1.038], [-2.077, 2.96, -1.038], [-12.462, 0.0, 1.038], [-14.54, 1.363, 1.038], [-8.308, 0.0, 1.038], [-10.385, 1.363, 1.038], [-4.154, 0.0, 1.038], [-6.231, 1.363, 1.038], [-16.617, 0.0, 1.038], [-2.077, 1.363, 1.038], [-12.462, 4.557, 3.116], [-14.54, 2.96, 3.116], [-8.308, 4.557, 3.116], [-10.385, 2.96, 3.116], [-4.154, 4.557, 3.116], [-6.231, 2.96, 3.116], [-16.617, 4.557, 3.116], [-2.077, 2.96, 3.116], [-12.462, 0.0, 5.193], [-14.54, 1.363, 5.193], [-8.308, 0.0, 5.193], [-10.385, 1.363, 5.193], [-4.154, 0.0, 5.193], [-6.231, 1.363, 5.193], [-16.617, 0.0, 5.193], [-2.077, 1.363, 5.193], [-16.614, 4.522, 7.199], [-12.477, 4.524, 7.21], [-4.135, 4.524, 7.21], [-8.306, 4.629, 7.366], [-14.546, 2.972, 7.233], [-2.066, 2.972, 7.233], [-10.371, 2.993, 7.29], [-6.241, 2.992, 7.291], [-4.036, 5.887, 9.235], [-16.611, 5.87, 9.226], [-12.57, 5.885, 9.236], [-14.604, 1.353, 9.262], [-2.001, 1.354, 9.262], [-10.558, 1.394, 9.359], [-6.048, 1.396, 9.361], [-8.304, 6.025, 9.537], [-16.605, 4.869, 11.558], [-13.003, 4.836, 11.567], [-3.586, 4.838, 11.566], [-6.823, 4.918, 11.623], [-9.753, 4.913, 11.619], [-5.114, 2.029, 11.767], [-11.475, 2.029, 11.767], [-1.752, 1.934, 11.801], [-14.838, 1.934, 11.801], [-8.293, 1.871, 12.199], [-14.836, 4.292, 12.993], [-1.754, 4.291, 12.994], [-11.403, 4.266, 13.199], [-5.182, 4.267, 13.2], [-16.603, 0.593, 13.169], [-13.083, 0.565, 13.204], [-3.507, 0.565, 13.205], [-8.29, 4.174, 13.284], [-9.854, 0.551, 13.34], [-6.728, 0.554, 13.344], [-16.602, 2.895, 13.982], [-13.216, 2.868, 14.095], [-3.37, 2.867, 14.098], [-9.926, 2.793, 14.288], [-6.655, 2.794, 14.292], [-14.904, 5.86, 14.725], [-1.683, 5.859, 14.726], [-11.586, 5.826, 14.919], [-4.997, 5.826, 14.924], [-8.291, 5.77, 15.023], [-14.967, 3.559, 15.699], [-1.618, 3.558, 15.701], [-11.65, 3.542, 15.831], [-4.932, 3.542, 15.835], [-16.602, 1.293, 15.752], [-8.292, 3.516, 15.914], [-13.295, 1.282, 15.83], [-3.287, 1.281, 15.834], [-9.946, 1.224, 15.979], [-6.637, 1.223, 15.981], [-6.59, 4.838, 16.981], [-9.994, 4.839, 16.979], [-13.335, 4.887, 16.86], [-16.6, 4.902, 16.813], [-3.247, 4.887, 16.864], [-4.917, 1.926, 17.528], [-8.292, 1.905, 17.6], [-11.666, 1.928, 17.524], [-14.966, 1.957, 17.435], [-1.616, 1.957, 17.439], [-4.907, 4.209, 18.567], [-8.292, 4.19, 18.576], [-11.676, 4.209, 18.564], [-14.958, 4.218, 18.534], [-1.621, 4.218, 18.536], [-6.588, 0.585, 18.613], [-9.997, 0.584, 18.612], [-13.33, 0.577, 18.564], [-16.597, 0.577, 18.528], [-3.251, 0.578, 18.567], [-6.61, 2.869, 19.604], [-9.973, 2.869, 19.603], [-13.302, 2.858, 19.591], [-16.597, 2.862, 19.574], [-3.278, 2.86, 19.593], [-4.962, 5.834, 20.228], [-8.292, 5.826, 20.216], [-11.621, 5.832, 20.227], [-14.944, 5.834, 20.214], [-1.634, 5.835, 20.215], [-4.998, 3.552, 21.244], [-8.292, 3.541, 21.266], [-11.584, 3.552, 21.244], [-14.93, 3.555, 21.22], [-1.648, 3.555, 21.219], [-6.655, 1.248, 21.287], [-9.928, 1.249, 21.286], [-13.257, 1.248, 21.264], [-16.596, 1.253, 21.252], [-3.323, 1.248, 21.264], [-6.658, 4.896, 22.33], [-9.924, 4.896, 22.33], [-13.234, 4.881, 22.29], [-16.598, 4.88, 22.272], [-3.346, 4.88, 22.289], [-5.022, 1.948, 22.932], [-8.291, 1.944, 22.978], [-11.558, 1.948, 22.933], [-14.897, 1.918, 22.889], [-1.682, 1.918, 22.888], [-5.026, 4.226, 23.969], [-8.29, 4.222, 24.024], [-11.554, 4.226, 23.97], [-14.895, 4.212, 23.874], [-1.684, 4.212, 23.874], [-6.648, 0.581, 24.02], [-9.932, 0.581, 24.021], [-13.192, 0.59, 23.945], [-16.598, 0.602, 23.896], [-3.387, 0.59, 23.943], [-6.64, 2.846, 25.126], [-9.939, 2.846, 25.127], [-13.242, 2.868, 24.972], [-16.598, 2.884, 24.871], [-3.338, 2.868, 24.971], [-4.976, 5.845, 25.671], [-8.29, 5.827, 25.742], [-11.603, 5.845, 25.673], [-14.917, 5.874, 25.494], [-1.663, 5.874, 25.494]]}}, {"contact_face": "(110)", "contact_strains_percent": [2.0, -1.6], "area_angstrom2": 73.8, "formula": "As38Ga18Ge36In18Ni42", "electron_barrier_eV": -0.01, "hole_barrier_eV": 0.53, "interface_energy_J_per_m2": 0.91, "k_mesh": [4, 2, 1], "largest_force_eV_per_angstrom": 0.038, "relaxation_settled": true, "thickest_mixed_layer_angstrom": 0.7, "contact_atoms": 78, "contact_atoms_over_3.6_angstrom_from_the_semiconductors": 44, "structure_from_the_learned_potential": {"lattice_angstrom": [[0.0, 5.92, 0.0], [-12.462, 0.0, 0.0], [4.104, -0.91, 38.831]], "species": ["Ni", "Ni", "Ni", "Ni", "Ge", "Ge", "Ge", "Ge", "Ni", "Ni", "Ni", "Ni", "Ge", "Ge", "Ge", "Ge", "Ni", "Ni", "Ni", "Ni", "As", "As", "Ga", "Ga", "Ni", "Ni", "As", "In", "As", "As", "In", "In", "Ga", "Ga", "Ga", "As", "As", "As", "As", "In", "As", "In", "As", "In", "Ga", "As", "Ga", "As", "Ga", "As", "As", "In", "As", "In", "As", "In", "Ga", "As", "Ga", "As", "Ga", "As", "As", "In", "As", "In", "As", "In", "Ga", "As", "Ga", "As", "Ga", "As", "As", "As", "As", "In", "In", "In", "Ga", "Ga", "Ga", "As", "As", "As", "As", "As", "As", "In", "In", "In", "As", "As", "As", "Ga", "Ni", "Ni", "Ni", "Ni", "Ge", "Ge", "Ge", "Ge", "Ni", "Ni", "Ni", "Ni", "Ge", "Ge", "Ge", "Ge", "Ni", "Ni", "Ni", "Ni", "Ge", "Ge", "Ge", "Ge", "Ni", "Ni", "Ni", "Ni", "Ge", "Ge", "Ge", "Ge", "Ni", "Ni", "Ni", "Ni", "Ge", "Ge", "Ge", "Ge", "Ni", "Ni", "Ni", "Ni", "Ge", "Ge", "Ge", "Ge", "Ni", "Ni", "Ni", "Ni", "Ge", "Ge", "Ge", "Ge"], "cartesian_positions_angstrom": [[-1.788, 5.156, -14.961], [-4.814, 2.253, -14.962], [-11.061, 2.193, -14.879], [-7.977, 5.191, -14.856], [-2.597, 1.524, -14.399], [-8.792, 1.549, -14.347], [-6.162, 0.603, -14.118], [-12.424, 0.467, -14.024], [-0.803, 2.782, -13.501], [-3.94, 5.797, -13.504], [-6.953, 2.868, -13.459], [-10.162, 5.82, -13.409], [-11.114, 3.461, -12.876], [-4.769, 3.526, -12.816], [-2.184, 4.476, -12.65], [-8.389, 4.467, -12.554], [-9.201, 2.267, -12.132], [-6.19, 5.306, -12.169], [-2.945, 2.221, -12.101], [-12.53, 5.155, -11.949], [-0.836, 1.411, -11.546], [-6.883, 1.587, -11.455], [-4.213, 0.457, -11.18], [-10.814, 0.821, -11.218], [-8.512, 6.1, -10.953], [-10.282, 4.447, -10.95], [-12.356, 4.428, -9.559], [-2.127, 2.892, -9.538], [-4.106, 4.708, -9.309], [-8.396, 4.592, -9.258], [-6.208, 3.1, -9.347], [-10.253, 2.615, -9.272], [-0.042, 5.804, -7.401], [-4.142, 5.971, -7.212], [-8.294, 5.934, -7.208], [-2.059, 1.384, -7.349], [-6.223, 1.402, -7.308], [-10.42, 1.234, -7.15], [-8.308, 4.557, -5.193], [-10.385, 2.96, -5.193], [-4.154, 4.557, -5.193], [-6.231, 2.96, -5.193], [-12.462, 4.557, -5.193], [-2.077, 2.96, -5.193], [-8.308, 0.0, -3.116], [-10.385, 1.363, -3.116], [-4.154, 0.0, -3.116], [-6.231, 1.363, -3.116], [-12.462, 0.0, -3.116], [-2.077, 1.363, -3.116], [-8.308, 4.557, -1.038], [-10.385, 2.96, -1.038], [-4.154, 4.557, -1.038], [-6.231, 2.96, -1.038], [-12.462, 4.557, -1.038], [-2.077, 2.96, -1.038], [-8.308, 0.0, 1.038], [-10.385, 1.363, 1.038], [-4.154, 0.0, 1.038], [-6.231, 1.363, 1.038], [-12.462, 0.0, 1.038], [-2.077, 1.363, 1.038], [-8.308, 4.557, 3.116], [-10.385, 2.96, 3.116], [-4.154, 4.557, 3.116], [-6.231, 2.96, 3.116], [-12.462, 4.557, 3.116], [-2.077, 2.96, 3.116], [-8.308, 0.0, 5.193], [-10.385, 1.363, 5.193], [-4.154, 0.0, 5.193], [-6.231, 1.363, 5.193], [-12.462, 0.0, 5.193], [-2.077, 1.363, 5.193], [-4.168, 4.547, 7.25], [-12.46, 4.528, 7.263], [-8.306, 4.56, 7.269], [-6.243, 2.953, 7.276], [-2.084, 2.956, 7.278], [-10.378, 2.949, 7.282], [-4.169, 5.922, 9.291], [-8.294, 5.968, 9.305], [-0.019, 5.857, 9.335], [-2.074, 1.303, 9.335], [-10.416, 1.331, 9.359], [-6.224, 1.414, 9.406], [-4.01, 4.435, 11.271], [-8.397, 4.525, 11.328], [-12.433, 4.547, 11.481], [-10.386, 2.8, 11.524], [-1.961, 2.714, 11.523], [-6.192, 2.972, 11.594], [-12.442, 0.918, 12.928], [-6.295, 0.779, 13.216], [-3.224, 5.68, 13.242], [-9.397, 5.769, 13.282], [-7.311, 4.613, 13.6], [-1.041, 4.897, 13.765], [-10.431, 1.826, 13.886], [-4.196, 1.77, 13.939], [-8.163, 2.467, 14.281], [-1.944, 2.605, 14.315], [-11.736, 3.622, 14.661], [-5.519, 3.598, 14.722], [-3.324, 4.274, 15.189], [-9.494, 4.21, 15.219], [-0.142, 1.28, 15.236], [-6.315, 1.347, 15.454], [-10.351, 0.545, 15.855], [-4.12, 0.559, 15.921], [-7.664, 5.453, 16.035], [-1.462, 5.496, 16.107], [-2.303, 1.89, 16.63], [-8.53, 1.862, 16.644], [-11.687, 4.828, 16.758], [-5.468, 4.858, 16.826], [-6.305, 2.622, 17.364], [-0.047, 2.574, 17.238], [-3.627, 3.565, 17.567], [-9.851, 3.547, 17.55], [-4.473, 1.291, 18.176], [-10.683, 1.28, 18.135], [-1.395, 4.248, 18.158], [-7.654, 4.291, 18.193], [-2.222, 0.614, 18.689], [-8.445, 0.623, 18.696], [-5.842, 5.557, 19.099], [-12.059, 5.55, 19.032], [-6.64, 1.907, 19.638], [-0.412, 1.909, 19.547], [-3.583, 4.874, 19.599], [-9.816, 4.862, 19.575], [-4.401, 2.612, 20.166], [-10.635, 2.599, 20.127], [-1.773, 3.564, 20.449], [-8.011, 3.582, 20.479], [-2.6, 1.296, 21.014], [-8.833, 1.305, 20.998], [-11.988, 4.256, 21.047], [-5.766, 4.248, 21.108], [-0.356, 0.62, 21.571], [-6.611, 0.607, 21.645], [-3.965, 5.563, 21.921], [-10.181, 5.558, 21.874], [-4.802, 1.923, 22.455], [-11.011, 1.916, 22.419], [-1.723, 4.876, 22.441], [-7.956, 4.845, 22.503], [-2.55, 2.608, 23.036], [-8.767, 2.571, 23.038], [-12.388, 3.57, 23.345], [-6.134, 3.579, 23.43]]}, "structure_relaxed_in_r2scan": {"lattice_angstrom": [[0.0, 5.92, 0.0], [-12.462, 0.0, 0.0], [4.13, -0.91, 38.845]], "species": ["Ni", "Ni", "Ni", "Ni", "Ge", "Ge", "Ge", "Ge", "Ni", "Ni", "Ni", "Ni", "Ge", "Ge", "Ge", "Ge", "Ni", "Ni", "Ni", "Ni", "As", "As", "Ga", "Ga", "Ni", "Ni", "As", "In", "As", "As", "In", "In", "Ga", "Ga", "Ga", "As", "As", "As", "As", "In", "As", "In", "As", "In", "Ga", "As", "Ga", "As", "Ga", "As", "As", "In", "As", "In", "As", "In", "Ga", "As", "Ga", "As", "Ga", "As", "As", "In", "As", "In", "As", "In", "Ga", "As", "Ga", "As", "Ga", "As", "As", "As", "As", "In", "In", "In", "Ga", "Ga", "Ga", "As", "As", "As", "As", "As", "As", "In", "In", "In", "As", "As", "As", "Ga", "Ni", "Ni", "Ni", "Ni", "Ge", "Ge", "Ge", "Ge", "Ni", "Ni", "Ni", "Ni", "Ge", "Ge", "Ge", "Ge", "Ni", "Ni", "Ni", "Ni", "Ge", "Ge", "Ge", "Ge", "Ni", "Ni", "Ni", "Ni", "Ge", "Ge", "Ge", "Ge", "Ni", "Ni", "Ni", "Ni", "Ge", "Ge", "Ge", "Ge", "Ni", "Ni", "Ni", "Ni", "Ge", "Ge", "Ge", "Ge", "Ni", "Ni", "Ni", "Ni", "Ge", "Ge", "Ge", "Ge"], "cartesian_positions_angstrom": [[-1.792, 5.138, -14.959], [-4.823, 2.254, -14.977], [-11.088, 2.174, -14.914], [-7.969, 5.188, -14.835], [-2.597, 1.533, -14.39], [-8.808, 1.574, -14.321], [-6.153, 0.607, -14.13], [-12.44, 0.453, -14.02], [-0.794, 2.78, -13.482], [-3.932, 5.788, -13.512], [-6.946, 2.872, -13.414], [-10.173, 5.811, -13.442], [-11.078, 3.465, -12.89], [-4.729, 3.52, -12.854], [-2.167, 4.498, -12.618], [-8.404, 4.485, -12.528], [-9.178, 2.283, -12.087], [-6.176, 5.287, -12.218], [-2.913, 2.234, -12.079], [-12.501, 5.145, -11.927], [-0.805, 1.394, -11.554], [-6.854, 1.58, -11.437], [-4.232, 0.497, -11.205], [-10.765, 0.8, -11.24], [-8.485, 6.098, -10.896], [-10.282, 4.44, -10.906], [-12.353, 4.414, -9.553], [-2.178, 2.925, -9.578], [-4.136, 4.746, -9.322], [-8.401, 4.577, -9.212], [-6.21, 3.1, -9.34], [-10.211, 2.592, -9.261], [-0.059, 5.794, -7.412], [-4.146, 5.986, -7.211], [-8.297, 5.945, -7.199], [-2.065, 1.402, -7.361], [-6.231, 1.41, -7.293], [-10.439, 1.221, -7.141], [-8.308, 4.557, -5.193], [-10.385, 2.96, -5.193], [-4.154, 4.557, -5.193], [-6.231, 2.96, -5.193], [-12.462, 4.557, -5.193], [-2.077, 2.96, -5.193], [-8.308, 0.0, -3.116], [-10.385, 1.363, -3.116], [-4.154, 0.0, -3.116], [-6.231, 1.363, -3.116], [-12.462, 0.0, -3.116], [-2.077, 1.363, -3.116], [-8.308, 4.557, -1.038], [-10.385, 2.96, -1.038], [-4.154, 4.557, -1.038], [-6.231, 2.96, -1.038], [-12.462, 4.557, -1.038], [-2.077, 2.96, -1.038], [-8.308, 0.0, 1.038], [-10.385, 1.363, 1.038], [-4.154, 0.0, 1.038], [-6.231, 1.363, 1.038], [-12.462, 0.0, 1.038], [-2.077, 1.363, 1.038], [-8.308, 4.557, 3.116], [-10.385, 2.96, 3.116], [-4.154, 4.557, 3.116], [-6.231, 2.96, 3.116], [-12.462, 4.557, 3.116], [-2.077, 2.96, 3.116], [-8.308, 0.0, 5.193], [-10.385, 1.363, 5.193], [-4.154, 0.0, 5.193], [-6.231, 1.363, 5.193], [-12.462, 0.0, 5.193], [-2.077, 1.363, 5.193], [-4.175, 4.556, 7.246], [-12.464, 4.534, 7.245], [-8.304, 4.568, 7.264], [-6.242, 2.948, 7.288], [-2.09, 2.968, 7.278], [-10.379, 2.96, 7.283], [-4.178, 5.932, 9.296], [-8.293, 5.986, 9.304], [-0.03, 5.881, 9.316], [-2.085, 1.318, 9.321], [-10.425, 1.346, 9.343], [-6.226, 1.438, 9.432], [-4.029, 4.428, 11.254], [-8.426, 4.558, 11.316], [-12.437, 4.562, 11.426], [-10.394, 2.814, 11.524], [-1.952, 2.756, 11.497], [-6.235, 3.008, 11.652], [-12.435, 0.925, 12.899], [-6.286, 0.766, 13.232], [-3.235, 5.64, 13.25], [-9.346, 5.81, 13.294], [-7.317, 4.602, 13.634], [-1.029, 4.905, 13.725], [-10.446, 1.846, 13.868], [-4.198, 1.737, 13.969], [-8.147, 2.447, 14.297], [-1.946, 2.59, 14.275], [-11.744, 3.621, 14.674], [-5.527, 3.579, 14.715], [-3.324, 4.241, 15.183], [-9.494, 4.2, 15.214], [-0.147, 1.271, 15.207], [-6.319, 1.315, 15.49], [-10.342, 0.55, 15.823], [-4.118, 0.528, 15.932], [-7.681, 5.447, 16.059], [-1.466, 5.481, 16.104], [-2.314, 1.885, 16.609], [-8.542, 1.858, 16.674], [-11.686, 4.835, 16.75], [-5.485, 4.841, 16.819], [-6.292, 2.624, 17.355], [-0.052, 2.562, 17.213], [-3.637, 3.564, 17.576], [-9.877, 3.543, 17.558], [-4.481, 1.284, 18.192], [-10.688, 1.27, 18.12], [-1.39, 4.231, 18.16], [-7.666, 4.264, 18.192], [-2.222, 0.614, 18.676], [-8.447, 0.614, 18.71], [-5.844, 5.532, 19.1], [-12.056, 5.538, 19.033], [-6.656, 1.904, 19.62], [-0.412, 1.905, 19.528], [-3.565, 4.871, 19.623], [-9.812, 4.856, 19.581], [-4.4, 2.598, 20.174], [-10.621, 2.574, 20.128], [-1.766, 3.55, 20.454], [-8.009, 3.58, 20.496], [-2.606, 1.281, 21.028], [-8.821, 1.285, 21.032], [-11.973, 4.242, 21.048], [-5.758, 4.243, 21.116], [-0.336, 0.627, 21.553], [-6.582, 0.606, 21.626], [-3.961, 5.544, 21.954], [-10.172, 5.541, 21.898], [-4.786, 1.914, 22.471], [-11.002, 1.917, 22.431], [-1.71, 4.881, 22.422], [-7.924, 4.847, 22.516], [-2.534, 2.597, 23.053], [-8.749, 2.561, 23.05], [-12.38, 3.579, 23.346], [-6.111, 3.566, 23.441]]}}, {"contact_face": "(001)", "contact_strains_percent": [4.8, -3.9], "area_angstrom2": 73.8, "formula": "As37Ga18Ge40In18Ni48", "electron_barrier_eV": 0.06, "hole_barrier_eV": 0.46, "interface_energy_J_per_m2": 1.01, "rough_electron_barriers_at_the_semiconductors_upper_and_lower_faces_from_the_field_in_its_middle_eV": [0.01, 0.12], "k_mesh": [4, 4, 1], "largest_force_eV_per_angstrom": 0.061, "relaxation_settled": true, "thickest_mixed_layer_angstrom": 0.9, "contact_atoms": 88, "contact_atoms_over_3.6_angstrom_from_the_semiconductors": 59, "structure_from_the_learned_potential": {"lattice_angstrom": [[4.154, 5.92, 0.0], [-8.308, 5.92, 0.0], [-5.059, 0.635, 40.799]], "species": ["Ni", "Ni", "Ni", "Ni", "Ge", "Ge", "Ge", "Ge", "Ge", "Ge", "Ge", "Ge", "Ni", "Ni", "Ni", "Ni", "Ni", "Ni", "Ni", "Ni", "Ga", "As", "Ga", "As", "Ni", "Ga", "As", "As", "As", "As", "In", "As", "In", "In", "Ga", "Ga", "Ga", "As", "As", "As", "As", "In", "As", "In", "As", "In", "Ga", "As", "Ga", "As", "Ga", "As", "As", "In", "As", "In", "As", "In", "Ga", "As", "Ga", "As", "Ga", "As", "As", "In", "As", "In", "As", "In", "Ga", "As", "Ga", "As", "Ga", "As", "As", "As", "As", "In", "In", "In", "Ga", "Ga", "Ga", "As", "As", "As", "As", "In", "In", "As", "As", "In", "Ni", "Ni", "Ni", "Ni", "Ni", "Ni", "Ni", "Ge", "Ge", "Ge", "Ge", "Ge", "Ge", "Ge", "Ge", "Ni", "Ni", "Ni", "Ni", "Ni", "Ni", "Ni", "Ni", "Ge", "Ge", "Ge", "Ge", "Ge", "Ge", "Ge", "Ge", "Ni", "Ni", "Ni", "Ni", "Ni", "Ni", "Ni", "Ni", "Ge", "Ge", "Ge", "Ge", "Ge", "Ge", "Ge", "Ge", "Ni", "Ni", "Ni", "Ni", "Ni", "Ni", "Ni", "Ni", "Ge", "Ge", "Ge", "Ge", "Ge", "Ge", "Ge", "Ge", "Ni", "Ni", "Ni", "Ni"], "cartesian_positions_angstrom": [[-3.375, 3.924, -15.976], [-1.283, 6.866, -15.905], [-5.424, 9.835, -15.838], [-7.471, 6.844, -15.832], [2.726, 6.259, -15.234], [0.651, 3.24, -15.178], [-3.435, 6.188, -15.068], [-1.337, 9.131, -15.062], [-0.082, 5.962, -14.114], [-6.15, 5.887, -14.091], [-4.235, 9.014, -14.005], [-2.307, 3.218, -14.033], [-4.296, 11.364, -13.421], [-6.478, 8.192, -13.355], [-2.214, 5.451, -13.12], [1.919, 6.912, -13.114], [-0.23, 8.263, -13.054], [-0.27, 3.781, -13.034], [-2.276, 9.732, -12.913], [-4.235, 6.909, -12.918], [1.922, 4.574, -12.522], [-0.182, 1.618, -12.113], [-4.266, 4.629, -11.972], [-2.172, 7.521, -11.822], [-0.11, 5.904, -11.644], [-3.196, 11.279, -11.248], [-5.752, 7.3, -11.246], [1.061, 7.745, -11.187], [0.001, 4.742, -9.584], [-4.241, 4.54, -9.364], [-2.055, 8.68, -9.348], [-4.053, 10.423, -9.161], [-6.251, 9.032, -9.313], [-2.036, 3.179, -9.127], [0.012, 5.879, -7.327], [-4.213, 5.908, -7.293], [-4.104, 11.886, -7.207], [-6.233, 7.345, -7.288], [2.098, 7.261, -7.268], [-2.085, 7.182, -7.239], [-4.154, 4.557, -5.193], [-2.077, 8.88, -5.193], [-4.154, 10.478, -5.193], [-6.231, 8.88, -5.193], [0.0, 4.557, -5.193], [-2.077, 2.96, -5.193], [-4.154, 5.92, -3.116], [-2.077, 7.283, -3.116], [-8.308, 5.92, -3.116], [-6.231, 7.283, -3.116], [0.0, 5.92, -3.116], [2.077, 7.283, -3.116], [-4.154, 4.557, -1.038], [-2.077, 8.88, -1.038], [-4.154, 10.478, -1.038], [-6.231, 8.88, -1.038], [0.0, 4.557, -1.038], [-2.077, 2.96, -1.038], [-4.154, 5.92, 1.038], [-2.077, 7.283, 1.038], [-8.308, 5.92, 1.038], [-6.231, 7.283, 1.038], [0.0, 5.92, 1.038], [2.077, 7.283, 1.038], [-4.154, 4.557, 3.116], [-2.077, 8.88, 3.116], [-4.154, 10.478, 3.116], [-6.231, 8.88, 3.116], [0.0, 4.557, 3.116], [-2.077, 2.96, 3.116], [-4.154, 5.92, 5.193], [-2.077, 7.283, 5.193], [-8.308, 5.92, 5.193], [-6.231, 7.283, 5.193], [0.0, 5.92, 5.193], [2.077, 7.283, 5.193], [-4.11, 4.545, 7.193], [-4.183, 10.427, 7.262], [-0.022, 4.574, 7.318], [-2.061, 8.932, 7.225], [-2.049, 2.936, 7.286], [-6.284, 8.866, 7.305], [-4.083, 6.009, 9.146], [-4.154, 11.689, 9.377], [-0.04, 5.981, 9.365], [-2.07, 7.421, 9.344], [-6.254, 7.18, 9.367], [2.125, 7.204, 9.339], [-3.856, 4.566, 11.11], [-1.845, 8.754, 11.624], [-2.209, 2.354, 11.713], [-0.053, 5.312, 11.812], [-4.334, 10.694, 11.911], [-6.151, 7.532, 11.957], [2.026, 5.863, 12.82], [0.053, 3.158, 12.828], [-4.264, 5.963, 12.89], [-2.071, 4.674, 12.911], [-0.111, 7.32, 13.19], [-4.062, 8.673, 13.222], [-6.592, 5.074, 13.307], [-0.138, 0.953, 13.743], [-2.353, 6.91, 13.773], [2.027, 3.777, 13.843], [-4.335, 3.796, 13.858], [-5.185, 6.694, 14.881], [-1.029, 3.73, 14.868], [1.236, 6.578, 14.936], [-3.1, 9.672, 15.136], [-1.053, 6.052, 15.576], [-3.165, 2.957, 15.681], [-7.303, 6.047, 15.691], [-5.225, 8.903, 15.731], [-3.154, 7.467, 16.086], [0.983, 4.463, 16.048], [-5.212, 4.52, 16.086], [-1.049, 1.599, 16.088], [-0.955, 8.107, 16.81], [3.226, 5.152, 16.802], [-2.97, 5.139, 16.766], [1.162, 2.177, 16.855], [-4.397, 8.333, 17.933], [-0.255, 5.396, 17.822], [-6.479, 5.402, 17.903], [-2.322, 2.419, 17.889], [-2.174, 8.992, 18.608], [1.967, 6.021, 18.59], [-4.243, 6.004, 18.577], [-0.111, 3.085, 18.582], [-0.106, 7.494, 19.043], [-4.252, 10.469, 19.081], [-2.171, 4.551, 19.023], [-6.33, 7.504, 19.101], [-2.329, 6.865, 19.756], [1.805, 3.924, 19.75], [-4.393, 3.902, 19.756], [-0.276, 0.972, 19.742], [-2.986, 9.572, 20.843], [1.149, 6.618, 20.829], [-5.047, 6.596, 20.832], [-0.928, 3.667, 20.824], [-5.235, 8.933, 21.49], [-1.071, 5.988, 21.546], [-7.3, 6.001, 21.48], [-3.148, 3.017, 21.546], [-3.141, 7.461, 22.0], [0.998, 4.508, 21.998], [-5.216, 4.498, 22.006], [-1.08, 1.554, 21.988], [-0.911, 8.09, 22.732], [3.224, 5.145, 22.632], [-2.985, 5.124, 22.709], [1.136, 2.19, 22.692], [-4.422, 8.351, 23.748], [-0.233, 5.375, 23.799], [-6.511, 5.409, 23.726], [-2.301, 2.42, 23.802], [-2.197, 9.019, 24.475], [2.014, 5.997, 24.476], [-4.28, 5.998, 24.453], [-0.081, 3.064, 24.545]]}, "structure_relaxed_in_r2scan": {"lattice_angstrom": [[4.154, 5.92, 0.0], [-8.308, 5.92, 0.0], [-5.072, 0.675, 40.711]], "species": ["Ni", "Ni", "Ni", "Ni", "Ge", "Ge", "Ge", "Ge", "Ge", "Ge", "Ge", "Ge", "Ni", "Ni", "Ni", "Ni", "Ni", "Ni", "Ni", "Ni", "Ga", "As", "Ga", "As", "Ni", "Ga", "As", "As", "As", "As", "In", "As", "In", "In", "Ga", "Ga", "Ga", "As", "As", "As", "As", "In", "As", "In", "As", "In", "Ga", "As", "Ga", "As", "Ga", "As", "As", "In", "As", "In", "As", "In", "Ga", "As", "Ga", "As", "Ga", "As", "As", "In", "As", "In", "As", "In", "Ga", "As", "Ga", "As", "Ga", "As", "As", "As", "As", "In", "In", "In", "Ga", "Ga", "Ga", "As", "As", "As", "As", "In", "In", "As", "As", "In", "Ni", "Ni", "Ni", "Ni", "Ni", "Ni", "Ni", "Ge", "Ge", "Ge", "Ge", "Ge", "Ge", "Ge", "Ge", "Ni", "Ni", "Ni", "Ni", "Ni", "Ni", "Ni", "Ni", "Ge", "Ge", "Ge", "Ge", "Ge", "Ge", "Ge", "Ge", "Ni", "Ni", "Ni", "Ni", "Ni", "Ni", "Ni", "Ni", "Ge", "Ge", "Ge", "Ge", "Ge", "Ge", "Ge", "Ge", "Ni", "Ni", "Ni", "Ni", "Ni", "Ni", "Ni", "Ni", "Ge", "Ge", "Ge", "Ge", "Ge", "Ge", "Ge", "Ge", "Ni", "Ni", "Ni", "Ni"], "cartesian_positions_angstrom": [[-3.35, 3.899, -15.924], [-1.28, 6.828, -15.887], [-5.427, 9.801, -15.769], [-7.459, 6.827, -15.769], [2.696, 6.266, -15.227], [0.582, 3.243, -15.166], [-3.439, 6.194, -15.078], [-1.332, 9.102, -15.054], [-0.09, 5.946, -14.107], [-6.104, 5.833, -14.114], [-4.169, 8.966, -14.02], [-2.281, 3.176, -13.993], [-4.267, 11.362, -13.458], [-6.457, 8.15, -13.428], [-2.237, 5.458, -13.136], [1.882, 6.83, -13.119], [-0.23, 8.251, -12.997], [-0.264, 3.803, -13.018], [-2.256, 9.714, -12.9], [-4.254, 6.874, -12.921], [1.991, 4.492, -12.584], [-0.282, 1.658, -12.145], [-4.229, 4.602, -11.963], [-2.184, 7.503, -11.825], [-0.061, 5.856, -11.636], [-3.189, 11.282, -11.28], [-5.761, 7.308, -11.275], [1.109, 7.701, -11.174], [-0.005, 4.728, -9.563], [-4.248, 4.534, -9.361], [-2.083, 8.692, -9.345], [-4.079, 10.439, -9.181], [-6.27, 9.021, -9.329], [-2.046, 3.173, -9.137], [0.016, 5.876, -7.329], [-4.215, 5.902, -7.296], [-4.103, 11.884, -7.215], [-6.228, 7.35, -7.29], [2.096, 7.264, -7.267], [-2.09, 7.186, -7.236], [-4.154, 4.557, -5.193], [-2.077, 8.88, -5.193], [-4.154, 10.478, -5.193], [-6.231, 8.88, -5.193], [0.0, 4.557, -5.193], [-2.077, 2.96, -5.193], [-4.154, 5.92, -3.116], [-2.077, 7.283, -3.116], [-8.308, 5.92, -3.116], [-6.231, 7.283, -3.116], [0.0, 5.92, -3.116], [2.077, 7.283, -3.116], [-4.154, 4.557, -1.038], [-2.077, 8.88, -1.038], [-4.154, 10.478, -1.038], [-6.231, 8.88, -1.038], [0.0, 4.557, -1.038], [-2.077, 2.96, -1.038], [-4.154, 5.92, 1.038], [-2.077, 7.283, 1.038], [-8.308, 5.92, 1.038], [-6.231, 7.283, 1.038], [0.0, 5.92, 1.038], [2.077, 7.283, 1.038], [-4.154, 4.557, 3.116], [-2.077, 8.88, 3.116], [-4.154, 10.478, 3.116], [-6.231, 8.88, 3.116], [0.0, 4.557, 3.116], [-2.077, 2.96, 3.116], [-4.154, 5.92, 5.193], [-2.077, 7.283, 5.193], [-8.308, 5.92, 5.193], [-6.231, 7.283, 5.193], [0.0, 5.92, 5.193], [2.077, 7.283, 5.193], [-4.085, 4.561, 7.198], [-4.168, 10.431, 7.249], [-0.004, 4.586, 7.311], [-2.038, 8.943, 7.226], [-2.031, 2.944, 7.283], [-6.269, 8.868, 7.308], [-4.038, 6.044, 9.144], [-4.135, 11.698, 9.367], [-0.009, 6.002, 9.362], [-2.029, 7.464, 9.363], [-6.229, 7.188, 9.354], [2.151, 7.234, 9.342], [-3.775, 4.624, 11.12], [-1.83, 8.864, 11.638], [-2.27, 2.378, 11.74], [-0.012, 5.304, 11.801], [-4.404, 10.685, 11.802], [-6.136, 7.541, 11.953], [2.036, 5.896, 12.811], [0.024, 3.149, 12.838], [-4.306, 5.949, 12.922], [-2.03, 4.737, 12.946], [-0.156, 7.296, 13.192], [-4.081, 8.722, 13.17], [-6.701, 5.118, 13.227], [-0.142, 0.95, 13.756], [-2.428, 6.979, 13.786], [2.012, 3.786, 13.837], [-4.397, 3.823, 13.899], [-5.169, 6.633, 14.94], [-1.007, 3.678, 14.893], [1.251, 6.558, 14.936], [-3.088, 9.67, 15.092], [-1.08, 6.014, 15.52], [-3.166, 2.952, 15.657], [-7.311, 6.039, 15.668], [-5.227, 8.887, 15.688], [-3.146, 7.473, 16.13], [0.964, 4.471, 16.092], [-5.226, 4.468, 16.189], [-1.085, 1.585, 16.159], [-0.918, 8.042, 16.808], [3.264, 5.102, 16.794], [-2.963, 5.124, 16.746], [1.188, 2.15, 16.839], [-4.435, 8.359, 17.911], [-0.308, 5.419, 17.813], [-6.529, 5.428, 17.9], [-2.368, 2.453, 17.897], [-2.172, 8.976, 18.544], [1.966, 6.012, 18.502], [-4.244, 5.992, 18.527], [-0.115, 3.076, 18.51], [-0.102, 7.484, 19.076], [-4.257, 10.456, 19.12], [-2.175, 4.546, 19.064], [-6.323, 7.504, 19.132], [-2.368, 6.888, 19.721], [1.759, 3.954, 19.704], [-4.44, 3.927, 19.724], [-0.318, 0.996, 19.694], [-2.94, 9.535, 20.811], [1.18, 6.583, 20.797], [-5.014, 6.565, 20.811], [-0.885, 3.636, 20.794], [-5.238, 8.944, 21.379], [-1.08, 5.976, 21.453], [-7.31, 5.997, 21.366], [-3.141, 3.022, 21.434], [-3.148, 7.464, 22.014], [0.994, 4.511, 21.992], [-5.221, 4.49, 22.008], [-1.09, 1.547, 21.976], [-0.845, 8.049, 22.658], [3.267, 5.112, 22.564], [-2.948, 5.086, 22.652], [1.176, 2.163, 22.607], [-4.472, 8.398, 23.682], [-0.264, 5.408, 23.748], [-6.548, 5.438, 23.651], [-2.325, 2.45, 23.745], [-2.187, 9.006, 24.291], [2.018, 6.005, 24.342], [-4.279, 6.008, 24.325], [-0.067, 3.076, 24.399]]}}, {"contact_face": "(010)", "contact_strains_percent": [4.3, 2.0], "area_angstrom2": 98.4, "formula": "As48Ga24Ge46In25Ni50", "electron_barrier_eV": -0.15, "hole_barrier_eV": 0.67, "interface_energy_J_per_m2": 1.17, "rough_electron_barriers_at_the_semiconductors_upper_and_lower_faces_from_the_field_in_its_middle_eV": [-0.09, -0.2], "k_mesh": [4, 2, 1], "largest_force_eV_per_angstrom": 0.049, "relaxation_settled": true, "thickest_mixed_layer_angstrom": 0.1, "contact_atoms": 96, "contact_atoms_over_3.6_angstrom_from_the_semiconductors": 59, "structure_from_the_learned_potential": {"lattice_angstrom": [[0.0, 5.92, 0.0], [-16.617, 0.0, 0.0], [6.24, -1.036, 38.332]], "species": ["Ge", "Ge", "Ge", "Ge", "Ge", "Ge", "Ni", "Ni", "Ni", "Ni", "Ni", "Ni", "Ge", "Ni", "Ni", "Ge", "Ni", "Ge", "Ni", "Ni", "Ge", "Ge", "Ge", "Ni", "Ni", "Ni", "Ni", "Ge", "Ni", "Ge", "Ni", "Ge", "Ge", "Ni", "Ge", "In", "Ni", "As", "Ga", "Ga", "Ga", "As", "As", "Ga", "As", "As", "As", "In", "As", "As", "In", "In", "In", "Ga", "Ga", "Ga", "Ga", "As", "As", "As", "As", "As", "In", "As", "In", "As", "In", "As", "In", "Ga", "As", "Ga", "As", "Ga", "As", "Ga", "As", "As", "In", "As", "In", "As", "In", "As", "In", "Ga", "As", "Ga", "As", "Ga", "As", "Ga", "As", "As", "In", "As", "In", "As", "In", "As", "In", "Ga", "As", "Ga", "As", "Ga", "As", "Ga", "As", "As", "As", "As", "As", "In", "In", "In", "In", "Ga", "Ga", "As", "Ga", "As", "Ga", "As", "As", "As", "As", "In", "In", "In", "As", "In", "As", "Ni", "Ge", "Ni", "Ge", "Ge", "Ni", "Ge", "Ni", "Ge", "Ni", "Ni", "Ni", "Ge", "Ge", "Ge", "Ni", "Ni", "Ni", "Ge", "Ni", "Ni", "Ni", "Ge", "Ge", "Ni", "Ni", "Ge", "Ni", "Ni", "Ni", "Ni", "Ge", "Ge", "Ge", "Ge", "Ge", "Ge", "Ge", "Ge", "Ni", "Ni", "Ni", "Ge", "Ge", "Ge", "Ni", "Ni", "Ni", "Ni", "Ni", "Ni", "Ni", "Ni", "Ni", "Ge", "Ge", "Ge", "Ge", "Ge", "Ge"], "cartesian_positions_angstrom": [[-7.934, 3.204, -16.858], [-2.437, 3.195, -16.795], [-5.125, 1.14, -16.796], [-10.758, 1.152, -16.782], [-13.534, 3.185, -16.737], [-16.295, 1.148, -16.752], [-6.866, 5.468, -16.875], [-1.368, 5.465, -16.823], [-9.659, 4.782, -16.821], [-15.275, 4.787, -16.69], [-12.485, 5.458, -16.665], [-4.125, 4.804, -16.667], [-11.281, 4.009, -15.237], [-6.845, 1.825, -15.272], [-1.355, 1.893, -15.173], [-8.52, 0.245, -15.216], [-15.185, 2.524, -15.164], [-2.923, 6.15, -15.112], [-12.458, 1.792, -15.115], [-9.517, 2.479, -15.156], [-14.2, 0.265, -15.063], [-5.914, 4.082, -15.123], [-0.402, 4.1, -15.047], [-4.13, 2.495, -15.065], [-4.217, 4.8, -13.721], [-12.526, 5.239, -13.686], [-15.253, 4.651, -13.658], [-10.79, 0.865, -13.706], [-9.563, 4.796, -13.655], [-5.208, 1.032, -13.575], [-7.012, 5.457, -13.518], [-7.916, 3.206, -13.471], [-2.568, 3.16, -13.406], [-1.554, 5.345, -13.228], [-13.568, 3.083, -13.247], [-16.292, 1.232, -13.225], [-11.197, 3.03, -13.086], [-6.869, 1.665, -11.833], [-16.48, 4.656, -11.681], [-3.599, 5.548, -11.633], [-8.732, 5.825, -11.61], [-2.009, 1.507, -11.629], [-14.343, 1.549, -11.436], [-12.488, 5.803, -11.362], [-10.621, 1.561, -11.26], [-4.112, 4.512, -9.441], [-8.289, 4.681, -9.411], [-6.284, 2.989, -9.508], [0.001, 4.473, -9.256], [-12.501, 4.596, -9.237], [-2.054, 2.865, -9.321], [-14.504, 2.954, -9.255], [-10.358, 3.141, -9.19], [-4.183, 5.883, -7.304], [-8.282, 5.951, -7.267], [-0.001, 5.939, -7.229], [-12.452, 5.957, -7.213], [-6.213, 1.41, -7.37], [-2.103, 1.305, -7.26], [-10.363, 1.375, -7.262], [-14.541, 1.34, -7.235], [-12.462, 4.557, -5.193], [-14.54, 2.96, -5.193], [-8.308, 4.557, -5.193], [-10.385, 2.96, -5.193], [-4.154, 4.557, -5.193], [-6.231, 2.96, -5.193], [-16.617, 4.557, -5.193], [-2.077, 2.96, -5.193], [-12.462, 0.0, -3.116], [-14.54, 1.363, -3.116], [-8.308, 0.0, -3.116], [-10.385, 1.363, -3.116], [-4.154, 0.0, -3.116], [-6.231, 1.363, -3.116], [-16.617, 0.0, -3.116], [-2.077, 1.363, -3.116], [-12.462, 4.557, -1.038], [-14.54, 2.96, -1.038], [-8.308, 4.557, -1.038], [-10.385, 2.96, -1.038], [-4.154, 4.557, -1.038], [-6.231, 2.96, -1.038], [-16.617, 4.557, -1.038], [-2.077, 2.96, -1.038], [-12.462, 0.0, 1.038], [-14.54, 1.363, 1.038], [-8.308, 0.0, 1.038], [-10.385, 1.363, 1.038], [-4.154, 0.0, 1.038], [-6.231, 1.363, 1.038], [-16.617, 0.0, 1.038], [-2.077, 1.363, 1.038], [-12.462, 4.557, 3.116], [-14.54, 2.96, 3.116], [-8.308, 4.557, 3.116], [-10.385, 2.96, 3.116], [-4.154, 4.557, 3.116], [-6.231, 2.96, 3.116], [-16.617, 4.557, 3.116], [-2.077, 2.96, 3.116], [-12.462, 0.0, 5.193], [-14.54, 1.363, 5.193], [-8.308, 0.0, 5.193], [-10.385, 1.363, 5.193], [-4.154, 0.0, 5.193], [-6.231, 1.363, 5.193], [-16.617, 0.0, 5.193], [-2.077, 1.363, 5.193], [-8.337, 4.514, 7.173], [-12.479, 4.513, 7.239], [-16.591, 4.546, 7.295], [-4.149, 4.583, 7.342], [-6.222, 3.004, 7.238], [-10.406, 2.943, 7.268], [-2.076, 2.99, 7.257], [-14.547, 2.909, 7.313], [-8.365, 5.924, 9.142], [-12.404, 5.918, 9.23], [-6.3, 1.35, 9.262], [-16.619, 5.857, 9.402], [-2.061, 1.359, 9.325], [-4.193, 5.992, 9.423], [-10.388, 1.405, 9.379], [-14.499, 1.325, 9.437], [-8.505, 4.396, 11.127], [-12.109, 4.786, 11.494], [-7.064, 2.22, 11.585], [-13.528, 2.378, 11.671], [-1.976, 2.497, 11.669], [-0.337, 4.823, 11.739], [-10.397, 2.349, 11.907], [-4.499, 5.48, 11.937], [-10.146, 4.867, 12.788], [-4.937, 3.196, 13.22], [-11.896, 0.718, 13.289], [-7.787, 5.202, 13.34], [-2.411, 5.177, 13.376], [-0.652, 0.784, 13.354], [-16.166, 2.998, 13.389], [-5.987, 0.787, 13.403], [-13.672, 5.192, 13.455], [-3.436, 1.427, 13.461], [-8.736, 1.409, 13.56], [-14.521, 1.445, 13.749], [-10.126, 6.037, 14.89], [-12.676, 2.237, 14.918], [-1.742, 2.088, 15.022], [-6.18, 4.42, 14.983], [-8.917, 3.787, 14.964], [-11.837, 4.489, 14.957], [-7.151, 2.212, 14.991], [-3.429, 3.733, 15.038], [-14.562, 3.728, 15.057], [-0.764, 4.349, 15.069], [-15.748, 5.97, 15.083], [-4.483, 6.019, 15.13], [-8.946, 1.472, 16.471], [-14.451, 1.473, 16.532], [-10.637, 3.122, 16.505], [-3.406, 1.475, 16.732], [-6.184, 0.791, 16.679], [-11.684, 0.809, 16.622], [-0.701, 0.764, 16.758], [-7.901, 5.129, 16.606], [-5.124, 3.073, 16.669], [-13.401, 5.141, 16.62], [-2.388, 5.075, 16.729], [-16.232, 3.021, 16.677], [-15.512, 6.026, 18.239], [-4.537, 6.009, 18.325], [-10.002, 6.073, 18.239], [-14.482, 3.739, 18.196], [-3.479, 3.74, 18.365], [-8.994, 3.765, 18.226], [-1.723, 2.19, 18.347], [-7.331, 2.137, 18.266], [-12.767, 2.16, 18.222], [-0.637, 4.436, 18.335], [-6.263, 4.431, 18.277], [-11.705, 4.435, 18.245], [-0.578, 0.777, 19.895], [-6.24, 0.783, 19.928], [-11.715, 0.793, 19.892], [-3.463, 1.498, 19.917], [-8.963, 1.469, 19.962], [-14.436, 1.465, 19.883], [-2.36, 5.166, 19.917], [-7.935, 5.073, 19.962], [-13.426, 5.078, 19.896], [-16.107, 3.063, 19.905], [-5.213, 3.074, 19.945], [-10.644, 3.075, 19.896]]}, "structure_relaxed_in_r2scan": {"lattice_angstrom": [[0.0, 5.92, 0.0], [-16.617, 0.0, 0.0], [6.249, -1.052, 38.376]], "species": ["Ge", "Ge", "Ge", "Ge", "Ge", "Ge", "Ni", "Ni", "Ni", "Ni", "Ni", "Ni", "Ge", "Ni", "Ni", "Ge", "Ni", "Ge", "Ni", "Ni", "Ge", "Ge", "Ge", "Ni", "Ni", "Ni", "Ni", "Ge", "Ni", "Ge", "Ni", "Ge", "Ge", "Ni", "Ge", "In", "Ni", "As", "Ga", "Ga", "Ga", "As", "As", "Ga", "As", "As", "As", "In", "As", "As", "In", "In", "In", "Ga", "Ga", "Ga", "Ga", "As", "As", "As", "As", "As", "In", "As", "In", "As", "In", "As", "In", "Ga", "As", "Ga", "As", "Ga", "As", "Ga", "As", "As", "In", "As", "In", "As", "In", "As", "In", "Ga", "As", "Ga", "As", "Ga", "As", "Ga", "As", "As", "In", "As", "In", "As", "In", "As", "In", "Ga", "As", "Ga", "As", "Ga", "As", "Ga", "As", "As", "As", "As", "As", "In", "In", "In", "In", "Ga", "Ga", "As", "Ga", "As", "Ga", "As", "As", "As", "As", "In", "In", "In", "As", "In", "As", "Ni", "Ge", "Ni", "Ge", "Ge", "Ni", "Ge", "Ni", "Ge", "Ni", "Ni", "Ni", "Ge", "Ge", "Ge", "Ni", "Ni", "Ni", "Ge", "Ni", "Ni", "Ni", "Ge", "Ge", "Ni", "Ni", "Ge", "Ni", "Ni", "Ni", "Ni", "Ge", "Ge", "Ge", "Ge", "Ge", "Ge", "Ge", "Ge", "Ni", "Ni", "Ni", "Ge", "Ge", "Ge", "Ni", "Ni", "Ni", "Ni", "Ni", "Ni", "Ni", "Ni", "Ni", "Ge", "Ge", "Ge", "Ge", "Ge", "Ge"], "cartesian_positions_angstrom": [[-7.931, 3.207, -16.872], [-2.441, 3.184, -16.81], [-5.122, 1.159, -16.804], [-10.79, 1.172, -16.806], [-13.549, 3.184, -16.736], [-16.327, 1.167, -16.758], [-6.867, 5.462, -16.891], [-1.381, 5.459, -16.862], [-9.661, 4.794, -16.883], [-15.286, 4.81, -16.687], [-12.506, 5.455, -16.692], [-4.13, 4.818, -16.671], [-11.265, 4.021, -15.243], [-6.867, 1.826, -15.275], [-1.366, 1.922, -15.143], [-8.536, 0.23, -15.239], [-15.21, 2.524, -15.172], [-2.915, 6.159, -15.112], [-12.489, 1.803, -15.107], [-9.518, 2.477, -15.197], [-14.205, 0.268, -15.051], [-5.906, 4.08, -15.111], [-0.41, 4.12, -15.055], [-4.13, 2.496, -15.072], [-4.2, 4.821, -13.722], [-12.499, 5.222, -13.665], [-15.247, 4.642, -13.679], [-10.774, 0.864, -13.771], [-9.566, 4.794, -13.64], [-5.237, 1.028, -13.612], [-7.039, 5.444, -13.539], [-7.933, 3.195, -13.478], [-2.6, 3.133, -13.376], [-1.57, 5.323, -13.222], [-13.598, 3.08, -13.233], [-16.296, 1.207, -13.226], [-11.208, 2.999, -13.115], [-6.855, 1.692, -11.844], [-16.485, 4.58, -11.721], [-3.563, 5.512, -11.624], [-8.723, 5.841, -11.613], [-2.004, 1.5, -11.596], [-14.357, 1.523, -11.42], [-12.493, 5.824, -11.354], [-10.614, 1.552, -11.272], [-4.112, 4.514, -9.424], [-8.29, 4.686, -9.406], [-6.283, 2.98, -9.513], [0.0, 4.516, -9.266], [-12.493, 4.584, -9.238], [-2.036, 2.876, -9.303], [-14.527, 2.959, -9.26], [-10.353, 3.12, -9.214], [-4.176, 5.885, -7.306], [-8.277, 5.95, -7.273], [0.002, 5.935, -7.231], [-12.451, 5.953, -7.224], [-6.208, 1.409, -7.354], [-2.097, 1.307, -7.242], [-10.363, 1.376, -7.259], [-14.54, 1.341, -7.23], [-12.462, 4.557, -5.193], [-14.54, 2.96, -5.193], [-8.308, 4.557, -5.193], [-10.385, 2.96, -5.193], [-4.154, 4.557, -5.193], [-6.231, 2.96, -5.193], [-16.617, 4.557, -5.193], [-2.077, 2.96, -5.193], [-12.462, 0.0, -3.116], [-14.54, 1.363, -3.116], [-8.308, 0.0, -3.116], [-10.385, 1.363, -3.116], [-4.154, 0.0, -3.116], [-6.231, 1.363, -3.116], [-16.617, 0.0, -3.116], [-2.077, 1.363, -3.116], [-12.462, 4.557, -1.038], [-14.54, 2.96, -1.038], [-8.308, 4.557, -1.038], [-10.385, 2.96, -1.038], [-4.154, 4.557, -1.038], [-6.231, 2.96, -1.038], [-16.617, 4.557, -1.038], [-2.077, 2.96, -1.038], [-12.462, 0.0, 1.038], [-14.54, 1.363, 1.038], [-8.308, 0.0, 1.038], [-10.385, 1.363, 1.038], [-4.154, 0.0, 1.038], [-6.231, 1.363, 1.038], [-16.617, 0.0, 1.038], [-2.077, 1.363, 1.038], [-12.462, 4.557, 3.116], [-14.54, 2.96, 3.116], [-8.308, 4.557, 3.116], [-10.385, 2.96, 3.116], [-4.154, 4.557, 3.116], [-6.231, 2.96, 3.116], [-16.617, 4.557, 3.116], [-2.077, 2.96, 3.116], [-12.462, 0.0, 5.193], [-14.54, 1.363, 5.193], [-8.308, 0.0, 5.193], [-10.385, 1.363, 5.193], [-4.154, 0.0, 5.193], [-6.231, 1.363, 5.193], [-16.617, 0.0, 5.193], [-2.077, 1.363, 5.193], [-8.341, 4.518, 7.172], [-12.468, 4.515, 7.223], [-16.583, 4.552, 7.267], [-4.145, 4.603, 7.335], [-6.215, 3.015, 7.24], [-10.404, 2.933, 7.285], [-2.07, 3.0, 7.256], [-14.538, 2.91, 7.32], [-8.36, 5.943, 9.143], [-12.402, 5.914, 9.232], [-6.297, 1.368, 9.254], [-16.633, 5.839, 9.396], [-2.045, 1.376, 9.303], [-4.178, 6.016, 9.432], [-10.39, 1.414, 9.403], [-14.503, 1.314, 9.422], [-8.471, 4.405, 11.108], [-12.15, 4.766, 11.484], [-7.062, 2.229, 11.606], [-13.53, 2.356, 11.668], [-2.001, 2.49, 11.677], [-0.36, 4.841, 11.736], [-10.388, 2.385, 11.976], [-4.521, 5.56, 11.926], [-10.151, 4.922, 12.74], [-4.903, 3.209, 13.173], [-11.919, 0.714, 13.275], [-7.754, 5.185, 13.308], [-2.436, 5.167, 13.377], [-0.672, 0.791, 13.371], [-16.161, 3.004, 13.376], [-6.009, 0.799, 13.412], [-13.696, 5.186, 13.437], [-3.448, 1.417, 13.443], [-8.72, 1.384, 13.592], [-14.53, 1.442, 13.741], [-10.131, 6.005, 14.884], [-12.685, 2.212, 14.928], [-1.773, 2.077, 15.024], [-6.152, 4.411, 14.987], [-8.911, 3.779, 14.92], [-11.84, 4.467, 14.922], [-7.123, 2.207, 15.002], [-3.446, 3.741, 15.06], [-14.548, 3.726, 15.063], [-0.773, 4.328, 15.041], [-15.741, 5.955, 15.069], [-4.48, 6.049, 15.139], [-8.943, 1.438, 16.446], [-14.45, 1.462, 16.515], [-10.616, 3.123, 16.49], [-3.396, 1.467, 16.785], [-6.184, 0.779, 16.715], [-11.668, 0.814, 16.634], [-0.696, 0.765, 16.752], [-7.898, 5.101, 16.584], [-5.12, 3.069, 16.686], [-13.384, 5.134, 16.611], [-2.378, 5.064, 16.743], [-16.228, 3.025, 16.662], [-15.508, 6.033, 18.232], [-4.545, 5.996, 18.339], [-9.993, 6.078, 18.244], [-14.48, 3.745, 18.191], [-3.483, 3.747, 18.402], [-8.998, 3.782, 18.248], [-1.715, 2.183, 18.362], [-7.373, 2.127, 18.26], [-12.782, 2.158, 18.213], [-0.623, 4.419, 18.356], [-6.283, 4.405, 18.305], [-11.699, 4.419, 18.252], [-0.554, 0.781, 19.91], [-6.249, 0.789, 19.908], [-11.71, 0.804, 19.855], [-3.455, 1.493, 19.928], [-8.957, 1.445, 19.996], [-14.426, 1.442, 19.889], [-2.334, 5.164, 19.932], [-7.946, 5.068, 19.99], [-13.411, 5.062, 19.913], [-16.07, 3.068, 19.929], [-5.214, 3.066, 19.963], [-10.619, 3.075, 19.918]]}}], "notes_on_the_results": {"notes": ["at electron barriers under 0.17 eV the Fermi level is inside r²SCAN's own conduction band, whose electrons may hold the barrier up", "the search could add or remove atoms at the chemical potentials given, as if from a reservoir, and the interface energy includes what that gained; had the two crystals been their only source, with pure elements left over or the alloy's proportions shifted, the same cells would give 1.22 J/m², or less if those elements reacted in turn", "the calculated gap is 0.2 to 0.4 eV narrower than the measured one"]}, "run_times": ["structure search with the learned potential PET-MAD, 4 runs (152 to 236 atoms): 465 to 678 s each on 16 vCPUs (Intel Xeon).", "r²SCAN relaxation in our DFT code, 2 runs (193 to 236 atoms): 182 to 270 s each on 60 vCPUs (AMD EPYC).", "r²SCAN single point in our DFT code (236 atoms): 2,152 s on 60 vCPUs (Intel Xeon).", "r²SCAN relaxation in our DFT code, 2 runs (152 to 161 atoms): 366 to 832 s each on 16 vCPUs (Intel Xeon).", "r²SCAN single point in our DFT code (152 atoms): 215 s on 16 vCPUs (AMD EPYC).", "r²SCAN single point in our DFT code, 2 runs (161 to 193 atoms): 220 to 317 s each on 60 vCPUs (AMD EPYC, Intel Xeon)."]}